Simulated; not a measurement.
{"formula": "ZrSnS3", "space_group": "Pnma", "property": "point defect", "of": {"defect": "Zr vacancy"}, "method": {"name": "r²SCAN+rVV10 supercell at one k-point, searched from several starting structures in PBEsol, corrected for its size, and set against HSE06's band edges", "program": "VASP 6.6.1, with our DFT code for the band edges and the permittivity, and pydefect 0.10.1 for the correction"}, "notes": ["Charges from +2 to −4 were calculated, in a supercell of 60 atoms whose images lie 10.0 Å apart. There, at one mean-value k-point, away from Γ, VASP relaxed 44 defect structures with PBEsol, and then, with r²SCAN+rVV10, the best at each charge that the defect held. A relaxation stops, often at its first step in the second functional, once it is predicted to gain under 4 meV more in the first or 8 meV in the second, and that gain is counted. One that runs out of steps may have up to 50 meV left. The size correction (after Kumagai and Oba) uses a static permittivity of 16 to 31 by axis.", "The remaining notes are on the crystal's structure and ground state.", "The gap in r²SCAN+rVV10 is typically 20 to 30% too narrow, by our tests."], "caution": "Some of these results are doubtful; see the notes after them.", "structure": {"cell": {"a": 9.303, "b": 3.728, "c": 13.83}, "sites": [["Zr", "4c", 0.1622, 0.25, 0.0484], ["Sn", "4c", 0.0445, 0.25, 0.6715], ["S", "4c", 0.0113, 0.25, 0.8921], ["S", "4c", 0.1702, 0.25, 0.4928], ["S", "4c", 0.2719, 0.25, 0.2167]], "relaxed_in": "r²SCAN+rVV10", "starting_structure": "a measured one from the Crystallography Open Database"}, "values": {"host_band_gap_eV": 1.52, "stable_charges": [2, 0, -2, -4], "further_charges_may_be_stable": true, "transition_levels": [{"charges": "+2/0", "above_valence_band_eV": 0.18, "below_conduction_band_eV": 1.35}, {"charges": "0/-2", "above_valence_band_eV": 0.6, "below_conduction_band_eV": 0.93}, {"charges": "-2/-4", "above_valence_band_eV": 0.9, "below_conduction_band_eV": 0.62}], "formation_energy_with_fermi_level_at_valence_band_top_eV": {"+2": 2.56, "+1": 3.05, "0": 2.92, "-1": 4.11, "-2": 4.11, "-4": 5.91}, "formation_energy_with_fermi_level_in_mid_gap_eV": 2.58, "growth_for_these_energies": {"favours_the_defect": "most", "chemical_potentials_from_elements_at_0_K_eV": {"Zr": -4.5}, "in_equilibrium_with": ["solid ZrS₂ from the Materials Project", "solid SnS₂ from the Materials Project"]}, "opposite_growth": {"chemical_potentials_from_elements_at_0_K_eV": {"Zr": -3.15}, "in_equilibrium_with": ["elemental Sn", "solid ZrS₂ from the Materials Project"], "adds_to_formation_energy_eV": 1.35}}, "ground_state": {"method": "r²SCAN+rVV10", "program": "our DFT code", "energy_above_hull_meV_per_atom": 0, "magnetic_order": "none"}, "notes_on_the_results": {"notes": ["Aligned by the mean electrostatic potential, HSE06's valence-band top lies 0.20 eV below r²SCAN+rVV10's, and its conduction-band bottom 0.20 eV above r²SCAN+rVV10's, whose gap is 1.13 eV with the supercell's settings. These values leave out spin–orbit coupling, which hardly changes the ground state's gap. Unless it is said below, a deep level stays put while those edges move, so its depth changes by that edge's shift.", "The level (+2/0) takes more than one electron at once (negative U), and there the charge +1 lies 0.31 eV higher. The level (0/−2) takes more than one electron at once (negative U), and there the charge −1 lies 0.59 eV higher. The level (−2/−4) takes more than one electron at once, but there the charge −3 lies 0.04 eV higher with its hole self-trapped (and its self-interaction taken out), so near that a negative U isn't shown.", "At a charge of −4, its 6 nearest S (at first 2.54 to 2.60 Å away) move by up to 0.2 Å outwards. At a charge of −2, one S atom nearby moves 1.0 Å towards the site, and then has 1 S at 2.10 Å, while one other S atom moves 0.6 Å towards the site. At a charge of 0, one S atom nearby moves 1.9 Å towards the site, and then has 2 S at 2.08 Å. At a charge of +2, one S atom nearby moves 1.8 Å towards the site, and then has 2 S at 2.07 to 2.10 Å.", "The following capture's numbers are only for information, and aren't settled, since one of its two states is never stable. At a charge of −3 the defect can capture an electron from the conduction-band bottom, which frees 0.66 eV. The atoms then move, by 4.5 amu^½ Å in mass-weighted distance, and give 0.36 eV to phonons, so the emission peaks at 0.30 eV. Of that relaxation, 0.15 eV is the correction for the cell's size, mostly for the ions' polarisation beyond it. The motion and its forces are only those within the cell. By the forces that set off that motion, the phonons' mean energy is 26 meV, and so the Huang–Rhys factor is 14. That makes the band 0.23 eV wide at half its height in the cold, and 0.33 eV at 300 K. The two states' parabolas cross 0.06 eV up, which is the classical barrier to capture without light. Any error in HSE06's gap passes into these energies. This capture is at the level (−3/−4), 0.87 eV above the valence-band top and 0.66 eV below the conduction-band bottom. That isn't among the levels above, since the state at a charge of −3 misses being stable by 0.04 eV where it comes nearest. In that state the hole traps itself. 28% of its orbital is on one Sn, with 28% in all on two S and 6% on one Zr nearby. The Sn's 3 bonds to S, of 2.49 to 2.65 Å, shorten by between 0.06 and 0.15 Å. The Sn moves 0.24 Å relative to those neighbours.", "At a charge of −2 at least one starting structure didn't settle, or rearranged the whole cell, and is left out. At a charge of −2 or above, the vacancy's holes can bond the anions around it in many ways. So further starting structures brought those anions together, or moved one towards the empty site. The most promising new structures, if any, were also relaxed in r²SCAN+rVV10, and count where it finds them clearly lower. A still lower one isn't ruled out. That near the valence-band top, and at so high a charge, (+2/0) may not lie in the gap at all, given the error of the correction for the cell's size.", "With the Fermi level at the valence-band top, Sn on Zr's site and a distant vacancy of Sn together cost 0.7 eV less, so there this vacancy may turn into such a pair.", "With the Fermi level at the valence-band top, the formation energy is 5.05 eV at a charge of −3. By these runs that charge is never stable.", "With the Fermi level less than 0.05 eV below the conduction-band bottom its energy is below zero, so it would form until it had pushed the Fermi level back.", "The size correction reaches 1.8 eV, so the energy at a charge of −4 is less sure. The level (+2/0) lies inside r²SCAN's own valence band, and would leave the gap if it moved with that edge to HSE06's. Only the nearest neighbours are listed, so longer bonds may be left out."], "on_the_method": {"known_error": "This sort of defect wasn't checked systematically, but donors' levels deeper than 0.1 eV were 0.4 eV from measured ones on average, and anion vacancies' 0.6 eV; formation energies were 0.5 eV off for Schottky and Frenkel pairs, nearly all in halides, and a like calculation of neutral oxygen vacancies was 0.8 eV off."}}, "run_times": {"this_property": ["Our DFT code, r²SCAN single point, 2 runs (20 atoms): 8 s (20 k-points) and 48 s (84 k-points) on 4 vCPUs.", "Our DFT code, r²SCAN single point with band energies (20 atoms, 20 k-points, bands at 93 k-points): 15 s on 16 vCPUs (AMD EPYC).", "Our DFT code, r²SCAN single point with band energies (20 atoms, 20 k-points, bands at 14 k-points): 28 s on 4 vCPUs (Intel Xeon).", "Our DFT code, HSE06 single point with band energies (20 atoms, 32 k-points, bands at 3 k-points): 2.9 min on 32 vCPUs (AMD EPYC).", "Our DFT code, r²SCAN single point with band energies (20 atoms, 48 k-points, bands at 4 k-points): 16 s on 4 vCPUs (AMD EPYC).", "Our DFT code, r²SCAN DFPT Γ-point phonons, permittivity and Born charges with their ground state (20 atoms, 60 k-points, further k-points of its own for the field's response): 2.4 min on 16 vCPUs (AMD EPYC).", "pydefect, finite-size charge corrections, 48 runs: 2 to 5 s each on 4 vCPUs, summing to 1.9 min.", "Its runs, timed or not, include those on the perfect crystal, and any on an element, but not those behind its hull of competing phases."]}}